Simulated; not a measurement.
{"material": "amorphous SiO₂/largely crystalline HfO₂ with an oxide layer of 50% Sr and 50% Zr, at 10.9×10¹⁴ cations/cm²", "family": "thinner and thicker dipole layers between amorphous silica and largely crystalline hafnia", "design": {"dopant": "Zr", "codopant": "Sr", "share": 50, "cations": 12}, "added_cations_1e14_per_cm2": {"Sr": 5.44, "Zr": 5.44}, "method": "Learned potentials made this structure. NEP89 quenched the two films, and PET-MAD relaxed them, and then, with every mass set to 25 u, melted the middle of the stack at 5000 K, held it at 3200 K for 4.5 ps, cooled it to 1400 K in 9 ps and then to 100 K, and relaxed it. r²SCAN at 500 eV (PAW, Γ point, dipole correction) then relaxed it for up to 12 steps, towards 0.12 eV/Å. Atoms tagged 0 stayed where the potentials put them, and those tagged 2 moved as one body. The undoped stacks' and crystalline oxides' values were calculated beforehand in the DFT code, with the same PAW files. A threshold shift is the vacuum step of a blank, which is the same stack with a layer of HfO₂, less this stack's. The blank's layer has as many cations as this one. What HSE06 adds to the blank is taken from a blank with eight. No cell was tested for whether bonds still join the silica to the hafnia.", "check_against_measurements": "At this dose the method failed its check. With La, Al and Y, mean shifts from the blank were 0.37 V off, where predicting no shift gives 0.29, though the three came out in the measured order. From the stack with no layer, which wasn't the check's zero, they were 0.20 V off. The measured values were interpolated or scaled from other doses, and the other elements and quantities are unchecked at this one. Measured with Sr alone, in other stacks: the most negative of five caps of unknown dose (Kirsch et al., Applied Physics Letters, 2008), whose shifts were 0.25 to 0.6 V in size (Sivasubramani et al., VLSI Symposium 2007). No measured shift was compared for Zr.", "limits": "There is no silicon channel, gate metal or fixed charge, and the layer was put at the interface by hand. The potentials have no explicit long-range electrostatics. PET-MAD's energies favour large dipoles more than r²SCAN's do, so it probably exaggerates differences between layers. The slab's free faces can set its gap. The melt's height is fixed by an assumed volume for each oxide, which the added thickness mostly repeats.", "note": "This is one small glass. Its step scatters from glass to glass by 0.6 to 1.2 V, depending on the layer, so only the mean of many is a prediction. A state's shares are as the DFT code divides it among the atoms, and another division would give other shares.", "zero_of_the_shifts": "The blank only adds HfO₂ to HfO₂, which should shift nothing, yet its vacuum step lies 0.41 ± 0.05 V from that of the stack with no layer, for an unknown cause. So the zero of these shifts is unsure by about that much, and those from the blank were mostly more negative than the measured ones.", "threshold_shift_of_all_cells_V": {"mean": -0.906, "standard_error": 0.074, "cells": 127, "mean_from_the_stack_with_no_layer": -0.501}, "r2SCAN": {"vacuum_step_hafnia_less_silica_eV": 0.038, "slab_gap_eV": 3.949, "highest_filled_state_shares": {"O": 0.93, "Si": 0.0, "Hf": 0.04, "Sr": 0.02, "Zr": 0.01}, "lowest_empty_state_shares": {"O": 0.69, "Si": 0.22, "Hf": 0.01, "Sr": 0.06, "Zr": 0.01}, "threshold_shift_V": -2.288, "largest_force_left_eV_per_angstrom": 0.834, "dopants": {"Sr": {"effective_coordination_number": 5.23, "oxygen_bond_angstrom": 2.57, "share_of_its_oxygens_on_Si": 0.6, "share_of_its_oxygens_on_Hf": 0.23}, "Zr": {"effective_coordination_number": 4.81, "oxygen_bond_angstrom": 2.062, "share_of_its_oxygens_on_Si": 0.25, "share_of_its_oxygens_on_Hf": 0.5}}, "Si_O_Si_bridges": 42, "oxygens_on_one_Si": 12, "O_O_bonds": 0}, "structure_from_the_learned_potentials": {"cell_angstrom": [10.5, 10.5, 30.0], "elements": "O O O O O Si Si Si Si O Si Si O O O O O O O O Si Si O O Si Si O O O O Si O O Si Si O O Si O O Si Si Si Si O Si O O O O O O Si Si O O O Si O O O O O Si O O O O O Si O O Hf O Hf Hf Hf Hf O O O O O O O O O O O Hf O O O O O O O O O O O O O O Hf Hf Hf O O O O O Hf Hf Hf O O O O O Hf Hf Hf Hf Hf Hf O Hf O Hf Hf O O O O O Hf Hf O O Hf O O O O O Sr Sr O Zr O O Zr Zr O Sr Zr O Zr O O O O O O Sr O Zr O Sr O Sr O O", "tags": "011010011110010011100101011000111100001111111011100001110000000000111001221111211121211221222121121212211212212121211212122122221122111121222112111111111111111111111111111111", "positions_angstrom": [[1.5, 6.109, 8.436], [10.204, 5.489, 12.297], [0.032, 1.165, 12.01], [9.453, 1.032, 5.109], [0.015, 3.31, 17.351], [4.208, 8.184, 6.114], [9.647, 2.476, 5.904], [9.897, 4.825, 13.877], [9.163, 0.581, 11.373], [6.063, 0.52, 10.655], [7.138, 4.4, 9.391], [3.072, 6.487, 8.302], [7.533, 4.379, 7.805], [8.34, 7.212, 12.003], [8.498, 3.562, 5.49], [2.8, 2.696, 7.428], [3.88, 4.77, 11.665], [3.799, 9.612, 10.475], [1.777, 9.174, 11.949], [9.347, 2.106, 7.467], [7.524, 4.675, 6.219], [9.156, 6.118, 11.185], [7.769, 8.031, 7.548], [5.697, 2.71, 12.076], [6.704, 9.218, 7.577], [10.405, 6.106, 8.498], [9.324, 8.373, 14.304], [3.265, 4.152, 5.344], [8.193, 6.123, 5.834], [9.105, 8.671, 5.308], [4.677, 5.821, 10.771], [6.715, 8.616, 13.387], [9.388, 0.467, 9.662], [8.308, 8.463, 13.04], [9.963, 10.041, 5.62], [0.976, 9.902, 5.101], [5.645, 8.907, 6.392], [2.952, 1.328, 8.292], [2.033, 1.363, 9.587], [6.923, 2.819, 9.676], [5.382, 7.69, 13.053], [3.266, 9.766, 12.045], [0.561, 2.174, 13.27], [6.619, 1.999, 11.044], [10.035, 4.595, 8.492], [2.338, 2.895, 5.871], [8.089, 1.714, 11.661], [3.615, 6.646, 9.802], [3.556, 0.735, 12.602], [3.351, 7.867, 7.467], [0.69, 3.065, 5.739], [9.98, 10.101, 7.242], [4.397, 5.188, 5.982], [5.05, 10.262, 9.687], [5.873, 9.092, 8.951], [4.133, 8.779, 13.051], [5.934, 4.643, 5.779], [2.359, 10.478, 5.716], [3.961, 5.355, 7.55], [3.424, 9.337, 5.294], [2.252, 0.192, 7.348], [2.692, 1.472, 5.121], [4.458, 0.77, 8.556], [8.807, 7.499, 6.441], [10.143, 7.243, 7.304], [4.354, 6.725, 5.367], [10.011, 6.844, 9.958], [8.247, 4.97, 10.48], [5.785, 5.205, 9.725], [9.003, 0.622, 8.024], [7.481, 0.161, 7.594], [1.714, 2.973, 12.473], [3.862, 5.006, 24.47], [5.012, 3.255, 24.895], [8.14, 8.559, 20.811], [4.73, 6.375, 16.087], [0.007, 6.77, 19.396], [0.155, 10.314, 19.515], [10.262, 3.265, 24.899], [1.456, 10.233, 21.118], [3.904, 6.579, 20.44], [1.425, 1.569, 19.138], [2.57, 3.263, 24.846], [6.028, 6.996, 17.422], [5.333, 5.007, 23.081], [9.186, 3.264, 20.993], [9.169, 6.801, 20.906], [5.332, 8.508, 23.079], [10.259, 10.264, 24.894], [5.37, 10.212, 19.705], [7.817, 10.262, 24.845], [7.859, 8.512, 22.887], [5.333, 1.51, 23.076], [6.869, 1.048, 19.058], [2.567, 10.26, 24.842], [9.232, 10.297, 20.985], [6.576, 5.09, 19.246], [2.611, 1.515, 22.887], [1.146, 8.644, 15.857], [2.61, 8.514, 22.882], [9.372, 1.556, 19.208], [5.009, 10.259, 24.892], [5.007, 6.757, 24.894], [5.385, 4.633, 16.451], [5.661, 6.91, 19.356], [1.198, 10.265, 23.369], [2.889, 1.558, 20.624], [7.86, 5.011, 22.89], [10.258, 6.761, 24.895], [1.421, 5.068, 19.087], [7.815, 6.765, 24.845], [6.732, 8.629, 19.403], [6.451, 3.259, 23.369], [7.963, 1.58, 20.81], [1.201, 3.265, 23.371], [3.799, 3.418, 20.376], [6.683, 6.787, 21.236], [7.862, 1.514, 22.888], [6.687, 10.332, 21.31], [7.819, 3.262, 24.846], [2.682, 4.975, 20.763], [3.86, 8.508, 24.468], [9.11, 8.512, 24.473], [7.909, 4.953, 20.751], [6.447, 6.759, 23.37], [9.113, 5.011, 24.474], [2.566, 6.764, 24.838], [3.865, 1.508, 24.47], [1.403, 6.828, 21.146], [0.053, 3.308, 19.485], [6.448, 10.26, 23.369], [0.082, 8.514, 23.083], [2.831, 0.299, 16.749], [6.718, 3.192, 21.241], [9.472, 8.613, 19.057], [2.491, 3.402, 16.775], [9.114, 1.514, 24.474], [2.799, 8.481, 20.687], [0.083, 1.518, 23.083], [2.611, 5.009, 22.885], [1.196, 6.763, 23.366], [4.14, 1.153, 19.109], [1.372, 3.285, 21.182], [0.081, 5.013, 23.081], [10.236, 6.723, 17.307], [10.392, 0.083, 17.341], [0.628, 3.229, 10.178], [4.631, 0.307, 14.907], [4.24, 8.57, 15.968], [1.325, 4.994, 16.771], [0.756, 5.224, 14.769], [8.016, 9.709, 16.539], [9.726, 8.644, 16.489], [8.253, 0.948, 17.484], [5.092, 6.579, 14.143], [1.254, 7.573, 13.718], [1.418, 1.712, 16.661], [9.857, 3.229, 13.547], [3.787, 2.893, 12.753], [7.44, 2.415, 16.679], [3.954, 10.175, 21.143], [8.806, 9.67, 12.019], [8.618, 5.37, 14.587], [2.795, 6.435, 16.83], [4.138, 8.661, 19.002], [7.829, 4.857, 16.772], [5.445, 7.004, 11.592], [2.751, 8.806, 17.117], [0.937, 1.504, 14.688], [5.224, 3.114, 18.22], [1.51, 8.568, 19.06], [1.255, 9.425, 9.602], [9.344, 5.002, 19.206], [4.071, 2.616, 14.54]]}, "structure_after_r2SCAN": {"cell_angstrom": [10.5, 10.5, 30.0], "elements": "O O O O O Si Si Si Si O Si Si O O O O O O O O Si Si O O Si Si O O O O Si O O Si Si O O Si O O Si Si Si Si O Si O O O O O O Si Si O O O Si O O O O O Si O O O O O Si O O Hf O Hf Hf Hf Hf O O O O O O O O O O O Hf O O O O O O O O O O O O O O Hf Hf Hf O O O O O Hf Hf Hf O O O O O Hf Hf Hf Hf Hf Hf O Hf O Hf Hf O O O O O Hf Hf O O Hf O O O O O Sr Sr O Zr O O Zr Zr O Sr Zr O Zr O O O O O O Sr O Zr O Sr O Sr O O", "tags": "011010011110010011100101011000111100001111111011100001110000000000111001221111211121211221222121121212211212212121211212122122221122111121222112111111111111111111111111111111", "positions_angstrom": [[1.5, 6.109, 8.436], [10.11, 5.449, 12.023], [0.03, 1.238, 11.837], [9.453, 1.032, 5.109], [-0.675, 3.366, 16.974], [4.208, 8.184, 6.114], [9.647, 2.476, 5.904], [9.684, 4.84, 13.561], [9.16, 0.617, 11.297], [5.941, 0.486, 10.691], [7.052, 4.28, 9.352], [3.072, 6.487, 8.302], [7.533, 4.379, 7.805], [8.226, 7.238, 11.776], [8.498, 3.562, 5.49], [2.8, 2.696, 7.428], [3.591, 4.38, 11.388], [3.684, 9.562, 10.31], [1.605, 9.218, 11.775], [9.347, 2.106, 7.467], [7.524, 4.675, 6.219], [9.045, 6.125, 10.991], [7.769, 8.031, 7.548], [5.617, 2.659, 12.132], [6.704, 9.218, 7.577], [10.399, 6.084, 8.491], [8.766, 8.373, 14.158], [3.265, 4.152, 5.344], [8.193, 6.123, 5.834], [9.105, 8.671, 5.308], [4.542, 5.485, 10.684], [6.486, 8.777, 12.777], [9.329, 0.448, 9.622], [8.098, 8.521, 12.723], [9.963, 10.041, 5.62], [0.976, 9.902, 5.101], [5.645, 8.907, 6.392], [2.952, 1.328, 8.292], [2.067, 1.437, 9.6], [6.952, 2.712, 9.73], [5.327, 7.588, 12.766], [3.138, 9.649, 11.869], [0.438, 2.123, 13.188], [6.556, 1.931, 11.104], [10.111, 4.564, 8.632], [2.338, 2.895, 5.871], [7.983, 1.559, 11.757], [3.559, 6.526, 9.822], [3.573, 0.541, 12.556], [3.351, 7.867, 7.467], [0.69, 3.065, 5.739], [9.98, 10.101, 7.242], [4.397, 5.188, 5.982], [5.0, 10.23, 9.66], [5.877, 9.077, 8.954], [3.962, 8.48, 12.664], [5.934, 4.643, 5.779], [2.359, 10.478, 5.716], [3.961, 5.355, 7.55], [3.424, 9.337, 5.294], [2.252, 0.192, 7.348], [2.692, 1.472, 5.121], [4.458, 0.77, 8.556], [8.807, 7.499, 6.441], [10.143, 7.243, 7.304], [4.354, 6.725, 5.367], [9.918, 6.921, 9.84], [8.033, 5.056, 10.358], [5.582, 4.88, 9.593], [9.003, 0.622, 8.024], [7.481, 0.161, 7.594], [1.792, 2.842, 12.712], [2.798, 5.103, 24.01], [3.948, 3.352, 24.434], [7.116, 8.647, 20.356], [3.914, 6.432, 15.625], [-0.975, 6.832, 18.97], [-0.815, 10.394, 19.13], [9.198, 3.362, 24.438], [0.426, 10.283, 20.722], [2.889, 6.697, 20.069], [0.519, 1.61, 18.76], [1.506, 3.36, 24.385], [5.0, 7.129, 16.995], [4.269, 5.103, 22.62], [8.159, 3.363, 20.55], [8.121, 6.894, 20.426], [4.268, 8.605, 22.618], [9.195, 10.361, 24.433], [4.382, 10.331, 19.256], [6.753, 10.359, 24.384], [6.795, 8.609, 22.426], [4.269, 1.606, 22.615], [5.958, 1.078, 18.506], [1.504, 10.357, 24.381], [8.205, 10.368, 20.526], [5.552, 5.179, 18.739], [1.548, 1.612, 22.426], [0.279, 8.761, 15.765], [1.546, 8.61, 22.421], [8.448, 1.654, 18.815], [3.945, 10.356, 24.431], [3.943, 6.854, 24.433], [4.596, 4.648, 15.557], [4.623, 6.967, 18.972], [0.134, 10.362, 22.908], [1.969, 1.702, 20.239], [6.797, 5.108, 22.429], [9.194, 6.858, 24.434], [0.462, 5.158, 18.703], [6.752, 6.862, 24.384], [5.728, 8.691, 18.949], [5.387, 3.356, 22.908], [6.941, 1.688, 20.345], [0.137, 3.362, 22.91], [2.84, 3.54, 20.115], [5.637, 6.858, 20.774], [6.798, 1.611, 22.427], [5.658, 10.454, 20.837], [6.755, 3.359, 24.385], [1.707, 5.07, 20.366], [2.796, 8.605, 24.007], [8.046, 8.608, 24.012], [6.864, 5.016, 20.264], [5.383, 6.855, 22.909], [8.05, 5.108, 24.013], [1.502, 6.86, 24.377], [2.801, 1.605, 24.009], [0.361, 6.933, 20.709], [-0.923, 3.409, 19.083], [5.385, 10.357, 22.908], [-0.982, 8.61, 22.622], [2.135, 0.22, 16.679], [5.698, 3.278, 20.77], [8.498, 8.701, 18.558], [1.857, 3.362, 16.487], [8.05, 1.611, 24.013], [1.788, 8.583, 20.291], [-0.98, 1.614, 22.622], [1.547, 5.105, 22.424], [0.132, 6.859, 22.905], [3.297, 1.399, 18.776], [0.356, 3.386, 20.736], [-0.982, 5.11, 22.62], [9.354, 6.761, 16.893], [9.47, 0.216, 16.963], [1.386, 3.694, 10.359], [4.879, -0.455, 14.73], [2.966, 8.354, 15.16], [0.646, 4.979, 16.517], [0.423, 5.397, 14.499], [7.086, 9.92, 15.963], [8.866, 8.734, 16.24], [7.433, 1.111, 17.034], [5.29, 6.859, 14.17], [0.83, 7.884, 13.665], [0.78, 1.66, 16.517], [9.783, 3.239, 13.338], [3.804, 2.52, 13.074], [6.777, 2.672, 16.257], [2.939, 10.279, 20.68], [8.929, 9.653, 11.889], [8.295, 5.302, 14.082], [2.095, 6.419, 16.756], [3.188, 8.728, 18.603], [7.075, 5.059, 16.08], [5.429, 6.54, 11.555], [1.925, 8.768, 16.839], [0.504, 1.297, 14.539], [4.308, 2.996, 17.176], [0.543, 8.644, 18.645], [1.12, 9.477, 9.465], [8.368, 5.069, 18.757], [4.178, 1.87, 14.79]]}, "run_times": ["melt and quench of 2 cells with the learned potential PET-MAD, 64 runs (174 atoms): 2,868 to 5,263 s each on 4 vCPUs (AMD EPYC, Intel Xeon).", "r²SCAN relaxation, 127 runs (174 atoms): 126 to 1,047 s each on 16 vCPUs (AMD EPYC, Intel Xeon).", "HSE06 single point, 4 runs (174 atoms): 421 to 773 s each on 16 vCPUs (AMD EPYC)."]}